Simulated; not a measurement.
{"formula": "Ra2Pb3O8", "space_group": "C2/m", "property": "refractive index and optical absorption", "method": {"name": "r²SCAN by independent particles, moved to HSE06's gap, without excitons, local fields, phonons or spin–orbit coupling", "program": "dft", "known_error": "In our tests on 54 crystals with direct gaps over 1.2 eV, it missed the refractive index measured below the gap by 3% on average, while Abbe numbers were about a quarter too high, and absorption near the edge was often only half the measured."}, "notes": ["If p, d or f levels of Pb form a band edge, spin–orbit coupling mixes them, which can brighten a weak or forbidden transition, though not one that parity forbids, and can shrink the spread between polarisations.", "The onsets share the error of HSE06's gap. In our tests on 150 semiconductors to which it gave 1 to 4 eV, HSE06 missed the measured gap by 0.3 eV on average, and was up to about 1 eV too narrow in ionic ones.", "The remaining notes are on the crystal's structure and ground state.", "Nearly all the compounds of Ra from which the hull is built are copies of like elements' compounds, so a missing competing phase is likelier than usual.", "The gap in r²SCAN is typically 20 to 30% too narrow, by our tests."], "caution": "Some of these results are doubtful; see the notes after them.", "structure": {"cell": {"a": 13.044, "b": 6.838, "c": 5.74, "beta": 110.4}, "sites": [["Ra", "4i", 0.2829, 0, 0.8312], ["Pb", "2a", 0, 0, 0], ["Pb", "4h", 0, 0.2594, 0.5], ["O", "4i", 0.0938, 0, 0.405], ["O", "4i", 0.393, 0, 0.5147], ["O", "8j", 0.0962, 0.2162, 0.8874]], "relaxed_in": "r²SCAN", "starting_structure": "a guess, made by putting other elements into another crystal's structure, with its cell estimated from like compounds, by learned potentials and a fit to DFT's volumes"}, "values": {"refractive_index_at_long_wavelengths": 2.05, "electronic_permittivity": 4.21, "refractive_index_at_589_nm": 2.15, "refractive_index_at_589_nm_by_polarisation": {"along a": 2.11, "along b": 2.17, "perpendicular to the ab plane": 2.17}, "birefringence_at_long_wavelengths": 0.06, "birefringence_at_589_nm": 0.063, "abbe_number": null, "onset_of_direct_absorption_at_1_per_μm_eV": 2.78, "onset_above_band_gap_eV": 0.55, "onset_of_direct_absorption_at_10_per_μm_eV": 3.4, "direct_absorption_at_589_nm_per_μm": 0, "efficiency_of_an_ideal_solar_cell_0.5_μm_thick_by_direct_absorption_percent": 6.4}, "ground_state": {"method": "r²SCAN", "program": "dft", "energy_above_hull_meV_per_atom": 9, "magnetic_order": "none"}, "notes_on_the_results": {"notes": ["Every transition is moved up by 0.87 eV, which makes the least direct gap 2.53 eV, as in HSE06. The band gap in HSE06 is 2.23 eV, and without phonons nothing is absorbed between the two.", "The transition across r²SCAN's least direct gap, at Γ, is forbidden or nearly so: its Kane energy 2|p|²/m is under 0.01 eV. The first transition at that point whose mean Kane energy is 1 eV or more lies 0.38 eV higher.", "Some polarisation reaches 1 per μm at 2.75 eV, and at 2.89 eV all of them do, a spread of 0.14 eV. The first polarisation lies at 27° from a and the last at 43° from c, 85° apart.", "Up to 10 eV, the mean ε₂, smoothed by 0.1 eV, has peaks of 2.5 at 4.9 eV, 4.4 at 7.0 eV and 4.6 at 8.1 eV.", "The mean index rises by 0.1128 from 656 to 486 nm, for an Abbe number of 10.2, which doesn't count, since the crystal absorbs at or near those wavelengths.", "Sunlight (AM1.5G) offers 10.1 mA/cm² above the band gap of 2.23 eV, of which a film 500 nm thick on a mirror, with no reflection at its front, absorbs 3.7 by direct transitions. With only the radiative loss of a perfect absorber with that gap, a film's efficiency would be 6.4%.", "Spin–orbit coupling, which is left out, narrows the least direct gap by 0.08 eV, and may move the onsets by as much."]}, "run_times": {"this_property": ["HSE06 single point with band energies (13 atoms, 60 k-points, bands at 5 k-points): 29 s on 32 vCPUs (Intel Xeon).", "r²SCAN single point with independent-particle optics, 2 runs (13 atoms, 75 k-points): 47 s (1 k-point for the optics, 31 empty bands) and 16 min (58 empty bands, k·p interpolation between the k-points) on 4 vCPUs (Intel Xeon).", "Together these used 83 vCPU-minutes."]}}